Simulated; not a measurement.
{"formula": "Y2Pd2Sn", "space_group": "C2/c", "property": "Bader charges", "method": {"name": "r²SCAN, with Bader's analysis of the density", "program": "our DFT code", "known_error": "In our tests on over 100 crystals, our DFT code's and VASP's mean charges of an element differed by 0.01 e in the median, and by about 0.3 e at most, in perchlorates, where our DFT code's match a calculation with all the electrons."}, "notes": ["A Bader charge is not an oxidation state: in a salt it's usually smaller, and in an alloy it also counts how the atoms share the space.", "Our own script averages the atoms' charges, and gives any maximum of the density on a bond between two like atoms of a non-metal or metalloid to those atoms.", "Electrons between the atoms, as in an electride, count as an atom's unless the density has a maximum there.", "The values leave out spin–orbit coupling."], "caution": "The crystal's structure or ground state is in some doubt; see the notes after the results.", "values": {"mean_charges_e": {"Y": 1.66, "Pd": -1.27, "Sn": -0.79}, "mean_basin_volumes_Å3": {"Y": 16.3, "Pd": 24.3, "Sn": 28.2}}, "structure": {"cell": {"a": 10.071, "b": 5.511, "c": 8.205, "beta": 106.09}, "sites": [["Y", "8f", 0.1521, 0.1606, 0.1509], ["Pd", "8f", 0.1325, 0.3637, 0.496], ["Sn", "4e", 0, 0.6951, 0.25]], "relaxed_in": "r²SCAN", "starting_structure": "a calculated one from the Alexandria database"}, "ground_state": {"method": "r²SCAN", "program": "our DFT code", "energy_above_hull_meV_per_atom": 23, "magnetic_order": "none"}, "notes_on_the_results": {"notes": ["The remaining notes are on the crystal's structure and ground state.", "The crystal lies 23 meV per atom above another structure of this formula, one built by analogy with a form of Ce₂Pd₂Sn, in space group P4/mbm."]}, "run_times": {"this_property": ["Our DFT code, r²SCAN single point with Bader charges (10 atoms, 405 k-points): 17 s on 16 vCPUs (Intel Xeon)."]}}